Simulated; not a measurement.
{"formula": "Ba3BiO6", "space_group": "P2_1/c", "property": "plasma frequency and Fermi velocity", "method": {"name": "r²SCAN", "program": "The DFT code and BoltzTraP2 26.3.1", "known_error": "In our tests on 28 metals, its plasma frequencies missed the measured ones by 13% in the median and were mostly too high, most of all in the magnets Fe and FeSn, at 1.7 and 2.6 times the measured."}, "notes": ["BoltzTraP2 interpolated the bands from 429 irreducible k-points. The sums over the Fermi surface are at 300 K, without spin–orbit coupling. The plasma frequency is Drude's, unscreened. All electrons are taken to have one mean free path λ, which isn't calculated. Correlations that make electrons heavier are left out.", "These are the figures of the magnetic order that is given, and can change much with that order.", "The remaining notes are on the crystal's structure and ground state.", "Without a U, r²SCAN can turn an insulating oxide or halide with moments into a metal.", "r²SCAN can give a metal moments that are too large, or that the real one lacks, and can choose the wrong order."], "caution": "The crystal's structure or ground state is in some doubt; see the notes after the results.", "structure": {"cell": {"a": 6.299, "b": 6.513, "c": 10.95, "beta": 125.03}, "sites": [["Ba", "2a", 0, 0, 0], ["Ba", "4e", 0.2613, 0.044, 0.7459], ["Bi", "2d", 0.5, 0, 0.5], ["O", "4e", 0.1753, 0.053, 0.2792], ["O", "4e", 0.2745, 0.6803, 0.0434], ["O", "4e", 0.3908, 0.2374, 0.0664]], "relaxed_in": "r²SCAN", "starting_structure": "a calculated one from the Alexandria database"}, "values": {"plasma_frequency_eV": 0.72, "rms_fermi_velocity_1e5_m_per_s": 1.02, "resistivity_times_mean_free_path_1e-16_ohm_m2": 105, "lowest_plasma_frequency_eV": 0.6, "highest_plasma_frequency_eV": 0.82, "resistivity_times_mean_free_path_along_best_axis_1e-16_ohm_m2": 92.9, "resistivity_times_mean_free_path_along_worst_axis_1e-16_ohm_m2": 133, "spin_polarisation_of_current_percent": -100}, "ground_state": {"method": "r²SCAN", "program": "dft", "energy_above_hull_meV_per_atom": 70, "magnetic_order": "ferromagnetic", "kind_of_order_is_decided_in_this_method": false}, "notes_on_the_results": {"notes": ["The plasma frequency is 0.82 eV at 18° from the normal to the ab plane, 0.74 along b and 0.60 at 18° from a, with a root mean square of 0.72.", "The resistivity times λ is 92.9 × 10⁻¹⁶ Ω m² at 21° from the normal to the ab plane, 97.5 along b and 133 at 21° from a, with a harmonic mean of 105.", "The mean plasma frequency is 0.01 eV for the majority spin and 0.72 eV for the minority spin, which add in squares. In these sums the two spins have 0.00 and 0.36 states per eV and atom. With one relaxation time, the current's spin polarisation is 100%, in favour of the minority spin.", "The remaining notes are on the crystal's structure and ground state.", "The magnetic order is undecided, since the lowest states are too close to rank with confidence."]}, "run_times": {"this_property": ["r²SCAN single point with band energies, 5 runs (20 atoms, 240 k-points, spin-polarised): from 41 s (bands at 63 k-points) to 69 s (bands at 320 k-points) on 16 vCPUs (AMD EPYC), summing to 5.0 min.", "BoltzTraP2, band interpolation and Boltzmann transport, 3 runs (20 atoms, 18 bands): from 5 s (63 irreducible k-points) to 7 s (429 irreducible k-points) on 4 vCPUs (AMD EPYC), summing to 17 s.", "Together these used 81 vCPU-minutes."]}}